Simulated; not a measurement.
{"formula": "CaAu2GaAl", "space_group": "P4/nmm", "property": "electric field gradients and quadrupole couplings", "method": {"name": "r²SCAN", "program": "dft", "known_error": "In our tests on 74 crystals, 83 quadrupole couplings of various elements lay typically 10% from the measured ones, and within 25% four times in five, though small ones can be far off."}, "notes": ["Spin–orbit coupling is left out, which can move the gradients at and beside Au. In our tests it moved some heavy elements' by next to nothing, and Bi's in Bi₂Se₃ by over half."], "caution": "Some of these results are doubtful; see the notes after them.", "values": {"sites": null}, "structure": {"origin_choice": 2, "cell": {"a": 4.342, "c": 10.697}, "sites": [["Ca", "2c", 0.25, 0.25, 0.2455], ["Au", "2a", 0.75, 0.25, 0], ["Au", "2c", 0.25, 0.25, 0.6309], ["Ga", "2c", 0.25, 0.25, 0.8672], ["Al", "2b", 0.75, 0.25, 0.5]], "relaxed_in": "r²SCAN", "starting_structure": "a calculated one from the Open Quantum Materials Database"}, "ground_state": {"method": "r²SCAN", "program": "dft", "energy_above_hull_meV_per_atom": 0, "magnetic_order": "none"}, "notes_on_the_results": {"notes": ["The gradients are for atoms at rest. Vzz is the tensor's principal value of largest size, in 10²¹ V/m², and η its asymmetry. C_Q is the size of eQVzz/h, for ¹⁹⁷Au, which has spin 3/2 and Q = +547 mb (Stone, IAEA, INDC(NDS)-0833, 2021). A site's number counts its element's sites in the structure's order. None is given as a value, since a gradient at Au didn't settle.", "At Au1, Vzz = +3.62 along c and η = 0, so ¹⁹⁷Au has C_Q = 47.9 MHz and its NQR line at 23.9 MHz.", "The gradient at Au2 didn't settle, since its Vzz of about +0.82 changes by 0.22 on a coarser mesh of k-points.", "By Löwdin's projections, Au1's d orbitals hold 9.61 electrons, and dxy + dx²−y² − (dxz + dyz)/2 − dz² is +0.01, with z along the axis of Vzz. These counts move charge from anions to cations, so they compare only between sites with like neighbours, and to about 0.03 electron. A positive imbalance makes Vzz more positive, but uneven p orbitals, which aren't counted, often outweigh it.", "Vzz at other sites: Ca +0.76, Ga −1.21, Al −0.51.", "At another element's site that isn't called unsure, a coarser mesh of k-points may change the gradient by up to a quarter, or by 0.04 × 10²¹ V/m² where it is small."]}, "run_times": {"this_property": ["r²SCAN single point with electric field gradients, 2 runs (10 atoms, 800 eV cutoff): 47 s (1,960 k-points) and 54 s (968 k-points) on 16 vCPUs (AMD EPYC).", "r²SCAN single point (10 atoms, 432 k-points): 21 s on 4 vCPUs (AMD EPYC).", "Together these used 28 vCPU-minutes."]}}